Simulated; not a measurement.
{"title": "Ligand swap with a co-reactant, on α-cristobalite SiO₂(101) with 4.9 single silanols per nm²: first WCl₅ binds at O–H and loses Cl as HCl; and in this step AlMe₃ monomer swaps Me for the grafted group's Cl", "sort": "ligand swap with a co-reactant", "process": "Steps of this sort occur in a co-reactant's half-cycle of atomic layer deposition. These molecules and this surface are one of many combinations that were calculated for comparison, and need not be a working process.", "equation": "O–WCl₄* + AlMe₃ → O–WMeCl₃* + AlMe₂Cl", "notation": "A star marks what is bound to the surface. The atoms before a grafted atom count the surface's hydrogens that its ligands have taken, and it may be bonded to more. Me is methyl. AlMe₃ arrives as a monomer. Such compounds can form dimers or chains, and the energies leave out what it takes to part those.", "surface": "α-cristobalite SiO₂(101) with 4.9 single silanols per nm², carrying the product of O–H* + WCl₅ → O–WCl₄* + HCl. Its W atom is bonded to one O and one OH of the face's own", "molecules": ["WCl₅, tungsten pentachloride", "AlMe₃, trimethylaluminium (TMA)"], "series": [{"series": "on α-cristobalite SiO₂(101) with 4.9 single silanols per nm²: first MCl₅ binds at O–H and loses Cl as HCl; and in this step AlMe₃ monomer swaps Me for the grafted group's Cl", "what_changes": "the central atom M", "here": "W"}], "method": {"slab": "The slab was cut from the bulk crystal, with two sheets of tetrahedra. Its lowest layers are held at the bulk's places, and their cut bonds are capped with H. Its top was annealed with the learned potential PET-MAD-S 1.6, and r²SCAN+rVV10 then chose among several forms. The cell has r²SCAN+rVV10's own lattice constants. For this record DFT relaxed all but the 40 held atoms of the slab's 116 (WSi₃₂H₁₅O₆₄Cl₄), in a periodic cell of 12.86 by 12.86 Å at 99° (1.63 nm²) that is 27.5 Å high.", "dft": "Plane-wave PAW DFT in our DFT code, with a cutoff of 540 eV (around which the plane waves fade out), the Γ point alone, Gaussian smearing of 0.01 eV and a dipole correction. Each gas is one molecule in a box, at the same cutoff. Structures were converged on r²SCAN+rVV10's own forces, to 0.03 eV/Å unless a doubt says otherwise, by our optimiser, in which a learned potential only chooses the next point. Each energy is then a single point with a search for lower electronic states, magnetic ones included. The values in HSE06-D3(BJ), rev-vdW-DF2 and RPBE are such single points on r²SCAN+rVV10's structures, and not those methods' own minima or saddles. RPBE has no dispersion term, so can put a state that dispersion binds, as it does a large adsorbed molecule, far too high.", "search": "Paths were searched with the potential PET-MAD (PET-MAD-S 1.6, learned from r²SCAN without spin), with D3(BJ) added. From 4 choices of reacting atoms it relaxed 224 poses with the bonds half made, tried to climb from 35 of them to saddles, and drove the bonds from 20 other starts, and found 9 paths, repeats included. A second learned potential made 182 further searches for saddles and relaxed 200 poses of the adsorbed gas. 4 of the lowest paths were then tried in DFT. The record gives one that runs downhill from the gas if there is one, and otherwise the lowest, preferring those without side reactions. Each saddle has a negative curvature in DFT, and was followed down on both sides. A lower path, or another reaction altogether, may exist. Any barrier between the gas and the path's start wasn't searched for in DFT.", "clusters": "A value “on a cluster” is the slab's in HSE06-D3(BJ), plus the named method's less HSE06-D3(BJ)'s on C3H18AlCl4O3Si2W, which is cut from each structure around the reacting atoms, with H on its 7 cut bonds. A gas is its own cluster. Those runs are our DFT code's, all-electron and scalar-relativistic, with the functionals in x2c-TZVPPall with added diffuse functions, and with no counterpoise correction. Whatever the cluster leaves out, such as most of a molecule's binding by dispersion, stays the hybrid's. As a test of the cut, the change from r²SCAN+rVV10 to HSE06-D3(BJ) in the reaction energy differs by 0.04 eV between cluster and slab, or 6% of that value.", "zero_point_terms": "They are harmonic, from the vibrations of 14 atoms at and around the reacting bonds, with all the others held. Each is for r²SCAN+rVV10's own states, and needn't suit a method whose value is between others. None is given for a value whose free molecule isn't wholly among those atoms."}, "known_errors": ["This sort of step hasn't been checked against measurements. Where 17 of our saddles' energies from the gas were set against experiments, mostly for small molecules on silicon and metals, r²SCAN+rVV10 was off by 0.38 eV on average (70% of their mean size), and too low in 16. On the same structures the error was 0.30 eV (55%) in rev-vdW-DF2, 0.28 eV (51%) in RPBE.", "In 97 random steps of this kind, searched with one potential, a second search with twice the tries found a path more than 0.1 eV lower, or one with no barrier, in 16, where barriers averaged 0.9 eV. Three slower ones hadn't ended, and neither search can find a mechanism that wasn't among its routes.", "On our structures, mostly of non-metals, VASP's single points repeated 133 of r²SCAN+rVV10's barriers to 0.008 eV on average (1% of their mean size), and 159 reaction energies to 0.012 eV (1%). A finer k-mesh moved such values by under 0.01 eV on average (under 1%), and by 0.17 eV at most.", "Energies are electronic ones, extrapolated to no smearing, with no zero-point, thermal or entropy terms and no spin–orbit coupling. They hold for this slab and coverage, and the slab's size wasn't varied for this case."], "reacting_bonds": {"site_and_mechanism": "through a ring of four atoms", "bonds_to_form": ["W112–C118", "Al117–Cl114"], "bonds_to_break": ["C118–Al117"], "bonds_free_to_break_or_stay": ["W112–Cl114"]}, "outcome": "One saddle was found on the path. The path's largest rise is from the path's end to the products apart.", "values": [{"quantity": "barrier", "definition": "The energy of the saddle less that of the path's start.", "eV": {"r²SCAN+rVV10": 0.0, "HSE06-D3(BJ)": -0.01, "rev-vdW-DF2": 0.0, "RPBE": 0.0, "ωB97M-V on a cluster": -0.03}, "agreement": "The slab's 3 methods with dispersion span 0.01 eV.", "zero_point_term_to_add_eV": {"r²SCAN+rVV10": 0.0}}, {"quantity": "saddle's energy from the gas", "definition": "The energy of the saddle less that of the reactants apart. It's negative where the saddle lies below the gas's level.", "eV": {"r²SCAN+rVV10": -1.06, "HSE06-D3(BJ)": -1.21, "rev-vdW-DF2": -0.9, "RPBE": -0.37, "ωB97M-V on a cluster": -1.15}, "agreement": "The slab's 3 methods with dispersion agree on the sign, and span 0.31 eV, or 29% of r²SCAN+rVV10's value. RPBE, without dispersion, has the same sign as r²SCAN+rVV10."}, {"quantity": "reverse barrier", "definition": "The energy of the saddle less that of the path's end.", "eV": {"r²SCAN+rVV10": 0.91, "HSE06-D3(BJ)": 0.88, "rev-vdW-DF2": 0.81, "RPBE": 0.54, "ωB97M-V on a cluster": 0.96}, "agreement": "The slab's 3 methods with dispersion span 0.10 eV, or 11% of r²SCAN+rVV10's value.", "zero_point_term_to_add_eV": {"r²SCAN+rVV10": -0.01}}, {"quantity": "largest rise", "definition": "Each method's own largest rise from one state to a later one, between the reactants and the products, among the states that it calculated. In r²SCAN+rVV10 it's from the path's end to the products apart.", "eV": {"r²SCAN+rVV10": 1.37, "HSE06-D3(BJ)": 1.3, "rev-vdW-DF2": 1.13, "RPBE": 0.0, "ωB97M-V on a cluster": 1.37}, "agreement": "The slab's 3 methods with dispersion span 0.24 eV, or 18% of r²SCAN+rVV10's value."}, {"quantity": "adsorption energy", "definition": "The energy of the path's start less that of the reactants apart. It's negative where the gas binds. The value includes a change of the surface's own, in which O104–W112 parted. Only places near the reacting sites were searched.", "eV": {"r²SCAN+rVV10": -1.07, "HSE06-D3(BJ)": -1.2, "rev-vdW-DF2": -0.9, "RPBE": -0.38, "ωB97M-V on a cluster": -1.13}, "agreement": "The slab's 3 methods with dispersion agree on the sign, and span 0.30 eV, or 28% of r²SCAN+rVV10's value. RPBE, without dispersion, has the same sign as r²SCAN+rVV10."}, {"quantity": "reaction energy", "definition": "The energy of the products apart less that of the reactants apart. It's negative where the step releases energy. The surface after was relaxed from this path's end, and may not be in its lowest form.", "eV": {"r²SCAN+rVV10": -0.6, "HSE06-D3(BJ)": -0.79, "rev-vdW-DF2": -0.57, "RPBE": -1.07, "ωB97M-V on a cluster": -0.74}, "agreement": "The slab's 3 methods with dispersion agree on the sign, and span 0.22 eV, or 37% of r²SCAN+rVV10's value. RPBE, without dispersion, has the same sign as r²SCAN+rVV10."}, {"quantity": "reaction energy to the lowest product found", "definition": "The same equation's energy, to the lowest product of a separate search over sites and conformers, which a learned potential proposed and DFT relaxed. No path to that product was calculated. This case's series take this value. Its route or site, before it relaxed: through a ring of four atoms. In it W112 is bonded to O98, C118, Cl116, Cl114 and Cl115; C118 is bonded to H121, H119, H120 and W112. It's the lower of the two in r²SCAN+rVV10, but in HSE06-D3(BJ) and RPBE the product of the plain reaction energy lies lower.", "eV": {"r²SCAN+rVV10": -0.68, "HSE06-D3(BJ)": -0.71, "rev-vdW-DF2": -0.61, "RPBE": -0.75}, "agreement": "The slab's 3 methods with dispersion agree on the sign, and span 0.10 eV, or 15% of r²SCAN+rVV10's value. RPBE, without dispersion, has the same sign as r²SCAN+rVV10."}, {"quantity": "reaction energy before anything leaves", "definition": "The energy of the path's end less that of the reactants apart.", "eV": {"r²SCAN+rVV10": -1.97, "HSE06-D3(BJ)": -2.09, "rev-vdW-DF2": -1.7, "RPBE": -0.91, "ωB97M-V on a cluster": -2.11}, "agreement": "The slab's 3 methods with dispersion agree on the sign, and span 0.39 eV, or 20% of r²SCAN+rVV10's value. RPBE, without dispersion, has the same sign as r²SCAN+rVV10."}, {"quantity": "desorption energy of what leaves", "definition": "The energy of the products apart less that of the path's end. It includes the surface's relaxation afterwards, and no barrier to it was searched for.", "eV": {"r²SCAN+rVV10": 1.37, "HSE06-D3(BJ)": 1.3, "rev-vdW-DF2": 1.13, "RPBE": -0.16, "ωB97M-V on a cluster": 1.37}, "agreement": "The slab's 3 methods with dispersion agree on the sign, and span 0.24 eV, or 18% of r²SCAN+rVV10's value. RPBE, without dispersion, has the opposite sign to r²SCAN+rVV10."}], "rate_constants": {"about": "log₁₀ of rates in s⁻¹ over one saddle at one site, by harmonic transition-state theory. Each takes its method's energies, and r²SCAN+rVV10's quantum vibrations of the atoms that the zero-point terms cover, with those under 50 cm⁻¹ raised to that. The spread is that of the methods with dispersion. It isn't the whole error, since tunnelling, other paths, anharmonic motion and the other atoms' entropy are left out. None is given where a barrier is too low for the theory, or from a molecule that the method binds by under 3kT. They haven't been checked against measurements, and aren't rates of growth or etching.", "tables": [{"of": "Backwards from the path's end over the saddle. The molecule can desorb instead, so this doesn't rank gases by how readily they react.", "rates": [{"celsius": 100, "log10_per_second": {"r²SCAN+rVV10": 0.0, "HSE06-D3(BJ)": 0.4, "rev-vdW-DF2": 1.4, "RPBE": null, "ωB97M-V on a cluster": -0.7}, "spread_in_decades": 2.1}, {"celsius": 200, "log10_per_second": {"r²SCAN+rVV10": 2.6, "HSE06-D3(BJ)": 2.9, "rev-vdW-DF2": 3.7, "RPBE": null, "ωB97M-V on a cluster": 2.0}, "spread_in_decades": 1.7}, {"celsius": 300, "log10_per_second": {"r²SCAN+rVV10": 4.3, "HSE06-D3(BJ)": 4.5, "rev-vdW-DF2": 5.1, "RPBE": null, "ωB97M-V on a cluster": 3.8}, "spread_in_decades": 1.3}, {"celsius": 400, "log10_per_second": {"r²SCAN+rVV10": 5.4, "HSE06-D3(BJ)": 5.6, "rev-vdW-DF2": 6.2, "RPBE": null, "ωB97M-V on a cluster": 5.0}, "spread_in_decades": 1.2}]}]}, "notes": ["Where two minima follow each other on the path, the saddle between them wasn't located. They can differ in conformation or in bonding.", "HSE06-D3(BJ)'s values, and those on a cluster that build on them, are less sure, since the program warned of the path's start and the saddle (dispersion reference change)."], "states": {"about": "All of these are r²SCAN+rVV10's, unless a key names another method. An atom's number is its place in the cell, and a bonded neighbour is any atom within about 1.3 times the sum of the covalent radii, which at a saddle can be a mere contact. Energies count from the surface before the step, with any arriving gas far away. An imaginary wavenumber is from DFT's curvature along a direction that the optimiser's model gave, so its size is a lower limit. Stiff vibrations are the harmonic ones above 1300 cm⁻¹, of the atoms around the reacting bonds alone. Atoms' moments are Hirshfeld's. A slab's gap and edges are those of the whole thin slab at its k-points, surface states and underside included, so they aren't the material's own. Where a molecule has no bound empty level, its LUMO is a state of its box. The dipole is the whole cell's, and is positive where its positive end is on top.", "in_order": [{"state": "the surface before the step", "is": "a minimum", "lengths_Å": {"W112–Cl114": 2.33}, "bonded_neighbours_Å": {"W112": "O98 1.86, O104 2.32, Cl113 2.25, Cl116 2.28, Cl114 2.33, Cl115 2.36", "Cl114": "W112 2.33"}, "bader_charges_e": {"W112": 2.48, "Cl114": -0.52}, "moments_muB": {"cell": 1.0, "W112": 0.74}, "gap_eV": {"r²SCAN+rVV10": 0.96, "HSE06-D3(BJ)": 2.03}, "band_edges_from_the_vacuum_eV": {"r²SCAN+rVV10": {"highest_filled": -5.93, "lowest_empty": -4.97}, "HSE06-D3(BJ)": {"highest_filled": -6.7, "lowest_empty": -4.67}}, "dipole_e_Å": -0.51}, {"state": "the arriving gas", "is": "a molecule of AlC₃H₉", "lengths_Å": {"C118–Al117": 1.95}, "stiff_vibrations_per_cm": [1443, 1446, 3005, 3067, 3098], "bonded_neighbours_Å": {"Al117": "C118 1.95, C122 1.95, C126 1.95", "C118": "H121 1.09, H120 1.09, H119 1.10, Al117 1.95"}, "bader_charges_e": {"Al117": 2.35, "C118": -0.75}, "homo_lumo_gap_eV": {"r²SCAN+rVV10": 5.74, "HSE06-D3(BJ)": 6.39}}, {"state": "the path's start", "is": "a minimum", "energy_eV": -1.07, "lengths_Å": {"W112–C118": 2.25, "Al117–Cl114": 2.21, "C118–Al117": 2.27, "W112–Cl114": 2.59}, "stiff_vibrations_per_cm": [1414, 1452, 2965, 3030, 3103], "bonded_neighbours_Å": {"W112": "O98 1.83, C118 2.25, Cl115 2.29, Cl113 2.31, Cl116 2.33, Cl114 2.59", "Cl114": "Al117 2.21, W112 2.59", "Al117": "C126 1.94, C122 1.94, C118 2.27, Cl114 2.21", "C118": "H119 1.09, H120 1.10, H121 1.10, W112 2.25, Al117 2.27"}, "bader_charges_e": {"W112": 2.39, "Cl114": -0.73, "Al117": 2.39, "C118": -0.67, "sum over the atoms from the gas": 0.38}, "moments_muB": {"cell": 1.0, "W112": 0.76}, "gap_eV": {"r²SCAN+rVV10": 1.16, "HSE06-D3(BJ)": 2.23}, "dipole_e_Å": 0.19, "other_bonds_since_the_reactants": "O104–W112 parted"}, {"state": "the saddle", "is": "a saddle", "energy_eV": -1.06, "lengths_Å": {"W112–C118": 2.22, "Al117–Cl114": 2.21, "C118–Al117": 2.34, "W112–Cl114": 2.61}, "angles_deg": {"Al117–C118–W112": 98, "Cl114–W112–C118": 81, "C118–Al117–Cl114": 88, "W112–Cl114–Al117": 91}, "imaginary_wavenumber_per_cm": 25, "stiff_vibrations_per_cm": [1426, 1456, 2966, 3013, 3107], "bonded_neighbours_Å": {"W112": "O98 1.83, C118 2.22, Cl115 2.29, Cl113 2.32, Cl116 2.33, Cl114 2.61", "Cl114": "Al117 2.21, W112 2.61", "Al117": "C126 1.93, C122 1.94, C118 2.34, Cl114 2.21", "C118": "H119 1.09, H120 1.10, H121 1.10, W112 2.22, Al117 2.34"}, "bader_charges_e": {"W112": 2.39, "Cl114": -0.74, "Al117": 2.39, "C118": -0.61}, "moments_muB": {"cell": 1.0, "W112": 0.76}, "gap_eV": {"r²SCAN+rVV10": 1.15, "HSE06-D3(BJ)": 2.23}, "dipole_e_Å": 0.22, "other_bonds_since_the_reactants": "O104–W112 parted"}, {"state": "intermediate 1", "is": "a minimum", "energy_eV": -1.97, "lengths_Å": {"W112–C118": 2.12, "Al117–Cl114": 2.29, "C118–Al117": 3.91, "W112–Cl114": 2.74}, "stiff_vibrations_per_cm": [1388, 1437, 2956, 3103, 3166], "bonded_neighbours_Å": {"W112": "O98 1.85, C118 2.12, Cl115 2.29, Cl113 2.30, Cl116 2.39, Cl114 2.74", "Cl114": "Al117 2.29, W112 2.74", "Al117": "C126 1.94, C122 1.95, O106 1.95, Cl114 2.29", "C118": "H119 1.09, H120 1.09, H121 1.10, W112 2.12"}, "bader_charges_e": {"W112": 2.36, "Cl114": -0.76, "Al117": 2.42, "C118": -0.39}, "moments_muB": {"cell": 1.0, "W112": 0.78}, "gap_eV": {"r²SCAN+rVV10": 1.09, "HSE06-D3(BJ)": 2.18}, "dipole_e_Å": -0.24, "other_bonds_since_the_reactants": "O106–Al117 formed, and O104–W112 parted"}, {"state": "the path's end", "is": "a minimum", "energy_eV": -1.97, "lengths_Å": {"W112–C118": 2.12, "Al117–Cl114": 2.29, "C118–Al117": 3.9, "W112–Cl114": 2.74}, "stiff_vibrations_per_cm": [1389, 1435, 2956, 3102, 3166], "bonded_neighbours_Å": {"W112": "O98 1.85, C118 2.12, Cl115 2.29, Cl113 2.30, Cl116 2.38, Cl114 2.74", "Cl114": "Al117 2.29, W112 2.74", "Al117": "C126 1.94, C122 1.94, O106 1.95, Cl114 2.29", "C118": "H119 1.09, H120 1.09, H121 1.10, W112 2.12"}, "bader_charges_e": {"W112": 2.36, "Cl114": -0.76, "Al117": 2.42, "C118": -0.39}, "moments_muB": {"cell": 1.0, "W112": 0.78}, "gap_eV": {"r²SCAN+rVV10": 1.09, "HSE06-D3(BJ)": 2.18}, "dipole_e_Å": -0.23, "other_bonds_since_the_reactants": "O106–Al117 formed, and O104–W112 parted"}, {"state": "the surface after the step", "is": "a minimum", "lengths_Å": {"W112–C118": 2.08}, "stiff_vibrations_per_cm": [1390, 1430, 2982, 3084, 3141], "bonded_neighbours_Å": {"W112": "O98 1.80, C118 2.08, Cl115 2.27, Cl113 2.31, Cl116 2.37", "C118": "H119 1.09, H120 1.09, H121 1.10, W112 2.08"}, "bader_charges_e": {"W112": 2.32, "C118": -0.38}, "moments_muB": {"cell": 1.0, "W112": 0.78}, "gap_eV": {"r²SCAN+rVV10": 1.18, "HSE06-D3(BJ)": 2.26}, "band_edges_from_the_vacuum_eV": {"r²SCAN+rVV10": {"highest_filled": -5.93, "lowest_empty": -4.75}, "HSE06-D3(BJ)": {"highest_filled": -6.67, "lowest_empty": -4.41}}, "dipole_e_Å": 0.02, "other_bonds_since_the_reactants": "O104–W112 parted"}, {"state": "the leaving gas", "is": "a molecule of AlC₂H₆Cl", "lengths_Å": {"Al117–Cl114": 2.11}, "bonded_neighbours_Å": {"Cl114": "Al117 2.11", "Al117": "C126 1.94, C122 1.94, Cl114 2.11"}, "bader_charges_e": {"Cl114": -0.85, "Al117": 2.36}, "homo_lumo_gap_eV": {"r²SCAN+rVV10": 5.82, "HSE06-D3(BJ)": 6.49}}]}, "structures": {"about": "Positions in Å of the reacting groups and the atoms that hold them, with the vacuum along +z. The slab is periodic in its plane, so two bonded atoms may be printed a cell apart. The minima and saddles are r²SCAN+rVV10's.", "the path's start": "O98 1.28 11.06 13.88; O106 -4.11 8.35 14.26; W112 1.11 10.96 15.69; Cl113 -0.76 12.30 15.94; Cl114 -0.39 9.01 14.90; Cl115 2.47 12.72 16.26; Cl116 2.85 9.47 16.09; Al117 -0.91 8.63 17.02; C118 0.49 10.26 17.74; H119 0.96 9.40 18.23; H120 -0.46 10.53 18.21; H121 1.15 11.10 18.05; C122 -0.07 6.99 17.63; H123 -0.12 6.86 18.71; H124 0.98 6.94 17.34; H125 -0.57 6.13 17.18; C126 -2.68 9.26 17.47; H127 -2.86 9.26 18.55; H128 -2.87 10.27 17.09; H129 -3.44 8.61 17.02", "the saddle": "O98 1.29 11.06 13.88; O106 -4.10 8.34 14.26; W112 1.13 10.99 15.70; Cl113 -0.73 12.35 15.94; Cl114 -0.40 9.02 14.91; Cl115 2.49 12.72 16.30; Cl116 2.87 9.48 16.07; Al117 -1.11 8.68 16.97; C118 0.48 10.24 17.69; H119 0.91 9.32 18.09; H120 -0.51 10.46 18.11; H121 1.09 11.04 18.14; C122 -0.40 7.02 17.67; H123 -0.47 6.97 18.76; H124 0.64 6.87 17.39; H125 -0.97 6.18 17.27; C126 -2.84 9.48 17.35; H127 -3.04 9.53 18.42; H128 -2.94 10.48 16.93; H129 -3.63 8.87 16.89", "the path's end": "O98 1.14 11.10 13.84; O106 -3.86 8.26 14.20; W112 1.04 11.05 15.69; Cl113 -0.77 12.45 15.98; Cl114 -0.66 9.05 14.92; Cl115 2.45 12.73 16.34; Cl116 2.90 9.57 15.76; Al117 -2.78 8.78 15.74; C118 0.48 10.04 17.47; H119 0.76 9.00 17.53; H120 -0.57 10.17 17.74; H121 1.09 10.63 18.18; C122 -2.75 7.09 16.70; H123 -3.75 6.70 16.89; H124 -2.27 7.21 17.68; H125 -2.18 6.33 16.16; C126 -3.60 10.46 16.26; H127 -3.14 10.91 17.14; H128 -3.57 11.21 15.47; H129 -4.65 10.28 16.50"}, "run_times": ["search for the lowest product with the learned potential PET-MAD and D3(BJ), 2 runs (118 to 129 atoms): 370 to 399 s each on 16 vCPUs (AMD EPYC, Intel Xeon).", "first guesses at the step's saddles with the learned potential PET-MAD and D3(BJ), 2 runs (118 to 129 atoms): 458 to 503 s each on 16 vCPUs (AMD EPYC).", "relaxations with a learned potential, and not DFT, 3 runs (116 to 129 atoms): 25 to 36 s each on one shared H100.", "checks of the proposed structures with the learned potential PET-MAD and D3(BJ), 3 runs (118 to 129 atoms): 37 to 571 s each on 8 vCPUs (AMD EPYC, Intel Xeon).", "r²SCAN+rVV10 relaxation in our DFT code, with the learned potential PET-MAD choosing the steps, 15 runs (112 to 129 atoms): 32 to 833 s each on 16 vCPUs (AMD EPYC, Intel Xeon).", "r²SCAN+rVV10 single point in our DFT code, with a search for lower electronic states, 19 runs (112 to 129 atoms): 43 to 386 s each on 16 vCPUs (AMD EPYC, AMD EPYC 9755, Intel Xeon).", "r²SCAN+rVV10 relaxation of a molecule in our DFT code, with the learned potential PET-MAD choosing the steps, 3 runs (6 to 13 atoms): 23 to 123 s each on 8 vCPUs (AMD EPYC, Intel Xeon).", "r²SCAN+rVV10 single point of a molecule in our DFT code, with a search for lower electronic states, 3 runs (6 to 13 atoms): 34 to 49 s each on 8 vCPUs (AMD EPYC, Intel Xeon).", "search for the step's paths with the learned potential PET-MAD and D3(BJ) (129 atoms): 3,764 s on 16 vCPUs (AMD EPYC).", "searches for saddles and their ends with a learned potential, and not DFT, 3 runs (129 atoms): 35 to 378 s each on one shared H100.", "turning groups about their bonds, with no energies: 4 s on 4 vCPUs (AMD EPYC).", "r²SCAN+rVV10 search for saddles and their ends in our DFT code, with the learned potential PET-MAD choosing the steps (129 atoms): 3,970 s on 16 vCPUs (AMD EPYC).", "rev-vdW-DF2 single point in our DFT code, with a search for lower electronic states, 2 runs (116 to 119 atoms): 67 to 68 s each on 16 vCPUs (AMD EPYC).", "RPBE single point in our DFT code, with a search for lower electronic states, 2 runs (116 to 119 atoms): 43 to 76 s each on 16 vCPUs (AMD EPYC).", "HSE06-D3(BJ) single point in our DFT code, with a search for lower electronic states, 2 runs (116 to 119 atoms): 18 to 30 s each on one H100.", "rev-vdW-DF2 single point of a molecule in our DFT code, with a search for lower electronic states, 2 runs (10 to 13 atoms): 18 to 23 s each on 8 vCPUs (AMD EPYC).", "RPBE single point of a molecule in our DFT code, with a search for lower electronic states, 2 runs (10 to 13 atoms): 9 to 13 s each on 8 vCPUs (AMD EPYC).", "HSE06-D3(BJ) single point of a molecule in our DFT code, with a search for lower electronic states, 2 runs (10 to 13 atoms): 23 to 27 s each on 8 vCPUs (AMD EPYC).", "rev-vdW-DF2 single points on 5 structures in our DFT code, with a search for lower electronic states (129 atoms): 1,072 s on 16 vCPUs (Intel Xeon).", "RPBE single points on 5 structures in our DFT code, with a search for lower electronic states (129 atoms): 187 s on 16 vCPUs (AMD EPYC).", "HSE06-D3(BJ) single points on 5 structures in our DFT code, with a search for lower electronic states (129 atoms): 86 s on one H100.", "r²SCAN+rVV10 force constants by finite differences in our DFT code, 6 runs (116 to 129 atoms): 1,112 to 4,146 s each on 16 vCPUs (AMD EPYC, Intel Xeon).", "r²SCAN+rVV10 force constants by finite differences in our DFT code, 2 runs (10 to 13 atoms): 153 to 337 s each on 8 vCPUs (AMD EPYC).", "single points of a molecule or a capped cluster in HSE06-D3(BJ), ωB97M-V, r²SCAN+rVV10, in a triple-zeta basis, in our DFT code, 8 runs (10 to 32 atoms): 7 to 329 s each on 8 vCPUs (AMD EPYC, Intel Xeon)."]}